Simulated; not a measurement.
{"formula": "MnAl2O4", "space_group": "Fd-3m", "property": "magnetic ground state among collinear orders", "method": {"name": "r²SCAN+U (U = 1.7 eV on Mn)", "program": "dft", "known_error": "On oxides and halides with a U in our tests, it told rightly whether a magnet has a net moment or is an antiferromagnet in 158 of 184, missed measured ordered moments by 0.3 μB on average, and gave an order to 10 of 11 that really have none."}, "notes": ["The moments are spins alone, and a site's is that within a sphere whose radius is about 0.4 of its atom's shortest bond.", "In our tests on oxides of divalent Mn or Ni, the gap in r²SCAN with a U was mostly too narrow, by up to 1.8 eV."], "caution": "Some of these results are doubtful; see the notes after them.", "values": {"magnetic_order": "antiferromagnetic", "kind_of_order_is_decided_in_this_method": true, "net_moment_μB_per_formula_unit": 0.0, "site_moments_μB": {"Mn": [4.01, -4.01], "O": [0.04, -0.04]}, "list_of_orders": [{"order": "the ground state's order (spins opposed in all of the Mn–Mn pairs at 3.55 Å)", "energy_meV_per_magnetic_atom": -28}, {"order": "spins opposed in 3/4 of the Mn–Mn pairs at 3.55 Å", "energy_meV_per_magnetic_atom": -22}, {"order": "spins opposed in half of the Mn–Mn pairs at 3.55 Å", "energy_meV_per_magnetic_atom": -16.1}, {"order": "spins opposed in 1/4 of the Mn–Mn pairs at 3.55 Å", "energy_meV_per_magnetic_atom": -8.8}, {"order": "parallel spins", "energy_meV_per_magnetic_atom": 0}]}, "structure": {"origin_choice": 2, "cell": {"a": 8.209}, "sites": [["Mn", "8a", 0.125, 0.125, 0.125], ["Al", "16d", 0.5, 0.5, 0.5], ["O", "32e", 0.2665, 0.2665, 0.2665]], "relaxed_in": "r²SCAN+U (U = 1.7 eV on Mn)", "starting_structure": "a calculated one from the Materials Project"}, "measured": ["The measured magnetic order is antiferromagnetic, in a collinear Néel pattern, at 8 K, by elastic neutron scattering, on a single crystal (MacDougall et al., arXiv:1607.05309, 2016).", "A real order can be non-collinear, or repeat over a longer distance than any of the few arrangements that are calculated."], "ground_state": {"method": "r²SCAN+U", "program": "dft", "energy_above_hull_meV_per_atom": 0}, "notes_on_the_results": {"notes": ["By their coarse meshes of k-points, the list's energies can be several meV off.", "Spins are opposed in all of the Mn–Mn pairs at 3.55 Å. The spins form alternating (100) layers, 2.1 Å apart.", "This is the lowest state found from five collinear starts. The list's distances and energies, per Mn, are from rougher runs with fewer k-points, on the structure relaxed from parallel spins. With the full k-points, and relaxed only where that promised a gain, this state lies 28 meV per Mn below parallel spins."]}}